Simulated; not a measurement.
{"formula": "CsLiY2Te4", "space_group": "Cmcm", "property": "orbital make-up of the electronic states", "method": {"name": "r²SCAN+rVV10, with Löwdin's projections of the states", "program": "our DFT code", "known_error": "In our tests on 61 crystals, our DFT code and VASP agreed within 0.05 eV on a centre and 1 point on a share nine times in ten, but another choice of orbitals often changes a share by 10 to 60% of itself, and typically moves a centre by 0.1 eV, or by 0.3 for an early metal's d and 0.7 for a metal's p."}, "notes": ["Our DFT code projects the states on free atoms' orbitals, made orthogonal by Löwdin's method, and our own script averages over energy, so counts and shares are approximate.", "A shell's centre is the mean energy of the middle 80% of its filled states, over all its element's atoms, and its marks are the means around their 10% and 90% points. Its count includes its share of the bonds, so a formally empty shell has one too.", "Energies are from the valence-band top, and states are counted down to −17 eV. A shell may have gaps between its marks, so its centre is a mean and needn't be a level. Weight in a distant band can pull a mark far out, and the centre too.", "The shares of the highest filled and the lowest empty state are means over any states that are degenerate with them. Those within 0.3 eV can differ, since a flatter band nearby can outweigh that state.", "The rest of the states lies in shells that aren't named, such as most elements' outer s, or in no orbital, as between the atoms. Most metals' empty p shells aren't projected on, so their neighbours' counts and shares take in part of that weight.", "The empty d shell of Cs isn't projected on, so the other atoms' shares take in part of that weight.", "The d shell of Y is wide enough to take in part of the neighbours' states, so its weight in the filled states can be too high.", "These states are calculated without spin–orbit coupling, which would split Cs 5p and Te 5p.", "The remaining notes are on the crystal's structure and ground state.", "The gap in r²SCAN+rVV10 is typically 20 to 30% too narrow, by our tests.", "With spin–orbit coupling a gap in r²SCAN+rVV10 is usually too narrow, so it needn't be nearer the real one than the gap without."], "structure": {"cell": {"a": 4.504, "b": 15.24, "c": 15.733}, "sites": [["Cs", "4c", 0, 0.1102, 0.25], ["Li", "4c", 0, 0.8288, 0.25], ["Y", "8f", 0, 0.3668, 0.0622], ["Te", "4a", 0, 0, 0], ["Te", "4c", 0, 0.4224, 0.25], ["Te", "8f", 0, 0.2631, 0.6046]], "relaxed_in": "r²SCAN+rVV10", "starting_structure": "a calculated one from the Alexandria database"}, "values": {"filled_shells": {"Cs 5p": {"electrons_per_atom": 6.0, "centre_eV": -7.98, "lower_mark_eV": -8.2, "upper_mark_eV": -7.8}, "Y 4d": {"electrons_per_atom": 1.8, "centre_eV": null, "lower_mark_eV": null, "upper_mark_eV": -0.9}, "Te 5s": {"electrons_per_atom": 1.7, "centre_eV": -10.25, "lower_mark_eV": -10.6, "upper_mark_eV": -9.5}, "Te 5p": {"electrons_per_atom": 4.8, "centre_eV": -1.72, "lower_mark_eV": -3.0, "upper_mark_eV": -0.6}}, "shares_within_0.3_eV_of_the_valence_band_top_percent": {"Te 5p": 93, "Y 4d": 4, "the rest": 2}, "shares_within_0.3_eV_of_the_conduction_band_bottom_percent": {"Y 4d": 79, "Te 5p": 9, "Te 5s": 1, "the rest": 10}, "shares_of_the_highest_filled_state_percent": {"Te 5p": 96, "Y 4d": 2, "the rest": 2}, "shares_of_the_lowest_empty_state_percent": {"Y 4d": 80, "Te 5p": 6, "Te 5s": 1, "the rest": 12}}, "ground_state": {"method": "r²SCAN+rVV10", "program": "our DFT code", "energy_above_hull_meV_per_atom": 29, "magnetic_order": "none"}, "notes_on_the_results": {"notes": ["Part of Y 4d lies far down, among the s bands, which pull its lower mark down to −8.5 eV, and can pull its centre too, which comes out at −2.42 eV, so neither is given as a value.", "The highest energy at which Cs 5p holds most of the states is −7.81 eV, and the next band begins 4.10 eV above that."]}, "run_times": {"this_property": ["Our DFT code, r²SCAN+rVV10 single point with density of states (16 atoms, 108 k-points, 676-point k-mesh for the density of states): 1.9 min on 16 vCPUs (Intel Xeon)."]}}